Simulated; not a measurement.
{"formula": "LaAgOTe", "space_group": "P4/nmm", "property": "point defect", "of": {"defect": "N on O's site"}, "method": {"name": "HSE06 supercell at one k-point, with the atoms held where r²SCAN left them after a search in PBEsol, and corrected for its size", "program": "VASP 6.6.1, with our DFT code for the band gap and the permittivities, and pydefect 0.10.1 for the correction"}, "notes": ["Charges from +1 to −1 were calculated, in a supercell of 48 atoms whose images lie 9.5 Å apart. There, at one mean-value k-point, away from Γ, VASP relaxed ten defect structures with PBEsol, and then, with r²SCAN, the best at each charge that the defect held. A relaxation stops, often at its first step in the second functional, once it is predicted to gain under 4 meV more in the first or 8 meV in the second, and that gain is counted. One that runs out of steps may have up to 50 meV left. The size correction (after Kumagai and Oba) uses a static permittivity of 17 to 21 by axis.", "Only the nearest neighbours are listed, so longer bonds may be left out.", "A shallow level's depth isn't the hybrid's own, since the model takes its mass and permittivity from the study in r²SCAN.", "The remaining notes are on the crystal's structure and ground state.", "r²SCAN puts Cu's and Ag's filled d levels too high, so such a compound's gap is typically 0.6 to 1.1 eV too narrow, and can close.", "With spin–orbit coupling a gap in r²SCAN is usually too narrow, so it needn't be nearer the real one than the gap without."], "caution": "Some of these results are doubtful; see the notes after them.", "values": {"host_band_gap_eV": 2.4, "stable_charges": [0, -1], "transition_levels": [{"charges": "0/-1", "above_valence_band_eV": 0.03, "below_conduction_band_eV": 2.37, "kind": "shallow acceptor"}]}, "structure": {"origin_choice": 2, "cell": {"a": 4.236, "c": 9.983}, "sites": [["Ag", "2a", 0.75, 0.25, 0], ["La", "2c", 0.25, 0.25, 0.3838], ["O", "2b", 0.75, 0.25, 0.5], ["Te", "2c", 0.25, 0.25, 0.802]], "relaxed_in": "r²SCAN", "starting_structure": "a calculated one, made by putting other elements into a structure from the Materials Project or the Crystallography Open Database and relaxing it with the learned potential PET-OMat"}, "ground_state": {"method": "r²SCAN", "program": "our DFT code", "energy_above_hull_meV_per_atom": 0, "magnetic_order": "none"}, "notes_on_the_results": {"notes": ["VASP then ran HSE06 on two of the defect's structures and on the perfect cell, with the atoms held. Those are the states that were stable in r²SCAN or might become so, and the hybrid hasn't tested any other charge. The valence-band top is the perfect cell's highest level, moved by r²SCAN's step from its k-point to the true top, and the gap of 2.4 eV is HSE06's by our DFT code. These values leave out spin–orbit coupling, which narrows the ground state's gap by 0.23 eV.", "As the Fermi level rises through the gap, the defect's charge goes from 0 to −1. (0/−1) is shallow: no deeper state of its hole was found, and a hydrogen-like model with a calculated band mass of 0.71 free-electron masses binds it by roughly 0.025 eV. No positive state was found to be stable in the gap.", "Counting from the valence-band top, the study from r²SCAN's energies, in the same gap, has (0/−1) shallow, about 0.025 eV from the valence-band top by a hydrogen-like model.", "At a charge of −1, it has 4 La at 2.35 Å, where O had 4 La at 2.41 Å.", "In HSE06 some of the charge is in a band at a charge of 0, so that state is left out.", "Much of the conduction-band bottom lies on La, whose 4f levels r²SCAN misplaces, so the defect's levels are less sure than usual.", "These further numbers aren't settled. A state at a charge of 0 isn't counted, since some of the charge is in a band. If it is counted, then by HSE06's own states, at 0 and −1, (0/−1) lies 0.13 eV above the valence-band top. The energy of so spread a hole depends on the cell. At its one k-point, the perfect crystal's highest filled level lies 0.13 eV below the valence-band top, and the hole gains up to 0.12 eV by exchange with itself."], "on_the_method": {"known_error": "Only two deep acceptors' levels were checked, which were 0.06 and 0.13 eV deeper than measured."}}, "run_times": {"this_property": ["Our DFT code, r²SCAN single point (8 atoms, 64 k-points): 4 s on 4 vCPUs (AMD EPYC).", "Our DFT code, HSE06 single point with band energies (8 atoms, 64 k-points, bands at 2 k-points): 66 s on 16 vCPUs (Intel Xeon).", "Our DFT code, r²SCAN single point with band energies (8 atoms, 147 k-points, bands at 4 k-points): 6 s on 4 vCPUs (AMD EPYC).", "Our DFT code, r²SCAN DFPT Γ-point phonons, permittivity and Born charges with their ground state (8 atoms, 100 k-points, further k-points of its own for the field's response): 32 s on 16 vCPUs (AMD EPYC).", "pydefect, finite-size charge corrections, 10 runs: 2 to 3 s each on 4 vCPUs, summing to 21 s.", "Its runs, timed or not, include those on the perfect crystal, and the semilocal search for the defect's structures."]}}